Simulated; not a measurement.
{"film": "amorphous Si₄O₅N₂", "guest": "Ca", "method": "Plane-wave PAW DFT in our DFT code, at Γ, in fixed periodic cells with one added atom of the guest. Many starts were proposed by a learned potential, and r²SCAN found every structure here, with a cutoff of 330 eV, coarse grids and a held total spin. Energies are single points at those structures, with a free spin and the program's search for lower electronic states, in r²SCAN, r²SCAN+rVV10 and PBEsol at 570 eV, and in HSE06 and DD-PBE0 at 510 eV. (The cutoffs are smooth, and the program's warnings quote their upper ends, 10% higher.) Another method may prefer another site, spin or path than r²SCAN's. DD-PBE0 is PBE0 with 1/ε∞ of exact exchange, here 0.39. A full shell with a wide gap was tested for a magnetic state only in r²SCAN. There is no spin–orbit coupling, and no thermal or zero-point term. A cell's highest filled and lowest empty Kohn–Sham levels are given where they lie at the guest, shifted for its images, which can put them outside the gap.", "cells": "The film is modelled by 6 periodic cells, with no surface, which were chosen from 32 for a low energy, a wide gap and few dangling bonds. First learned NEP potentials quenched them from the melt at a median rate of about 4 K/ps and a chosen density, with springs against gas molecules, and the learned PET-MAD-S 1.6 annealed those. r²SCAN, in an earlier build of our DFT code, then aged each by keeping whichever of over 100 local disturbances lowered it, and r²SCAN+rVV10 relaxed it to zero stress. This record uses 2 of them.", "check_against_measurements": "We found no measured energy of solution or charge level to check these against. Ten ions' bonds in silica, two silicate glasses and As₂Se₃ were a mean of 3.7% from those in X-ray absorption, and mostly too long, which missed our mark of 3%. The measured ions have compensating charges nearby, which these lack, and six are in a glass of another composition.", "known_errors": "Cells scatter by a median 0.14 eV, and in 10 trials another seed's first search moved the stablest energy by a mean of 0.15 eV (each about 6% of a typical one), and at worst by 0.65 eV. In cells four times as large, 9 energies at charge +1 moved by a mean of 0.02 eV (about 1%), 16 at +2 by 0.10 eV (2%), and 10 at higher charges by 0.25 eV (5%), and at worst by 0.53 eV. About a tenth of charged sites have a potential that is centred away from the guest, and can be further off. VASP's r²SCAN, at the same structures, differed from 21 energies of solution by a mean of 0.04 eV (1.5%). A search twice as hard found a site over 0.1 eV lower for 16 of 81 charges, and ended that much higher for 3. Real films have rarer and deeper sites, and other defects, than a few small cells do, and their density may differ.", "film_alone": {"atoms_in_a_cell": {"N": 20, "O": 50, "Si": 40}, "density_g_per_cm3": 2.5, "r²SCAN_permittivity_at_Γ_as_a_median_of_three_cells": {"static": 4.71, "optical": 2.55}, "gap_at_Γ_eV": {"r²SCAN": 4.7, "r²SCAN+rVV10": 4.6, "PBEsol": 4.09, "HSE06": 5.65, "DD-PBE0": 7.7}}, "definitions": "An energy of solution is that of moving one atom from its own crystal (fcc Ca, relaxed in each semilocal method on a dense mesh), or from the vacuum, to the lowest site found in a cell. Any electrons go to or from the middle of that method's gap. A real contact sets another Fermi level, and each eV higher adds the charge × 1 eV, so a negative energy needn't mean that the metal dissolves. A charge is the whole cell's, and needn't be the guest's oxidation state. Its images are corrected by Kumagai and Oba's scheme. Charges from 0 to +2 were tried. A learned potential relaxed over 100 starts in a cell, in its voids and its bonds, and at each charge r²SCAN relaxed the lowest few and some others. In cell 1 r²SCAN also started from low sites found there for Na. In cell 2 r²SCAN also started from low sites found there for Mn. The guest replaces no atom, so a slow reaction with the film could end lower. A charge has values only if r²SCAN leaves no loose electron, hole or spin in the film in at least half of the cells, though the film's own bonds may take up or give a pair of electrons. A level under 0 or over the gap lies in a band. Two of the film's atoms count as bonded up to 0.33 Å over their covalent radii's sum, unless both are Si, Ge, B or P and they share two or more N, O or C neighbours. A bond is listed as broken or made only if their distance also changes by over 0.5 Å, and a metal's contacts with metals, Si or Ge aren't listed.", "stablest_charge_at_mid-gap": {"r²SCAN": "0", "r²SCAN+rVV10": "0", "PBEsol": "0", "HSE06": "0", "DD-PBE0": "+2"}, "its_mean_energy_of_solution_eV": {"from_its_crystal": {"r²SCAN": -2.23, "r²SCAN+rVV10": -2.42, "PBEsol": -2.16}, "from_the_free_atom": {"r²SCAN": -4.34, "r²SCAN+rVV10": -4.65, "PBEsol": -4.27, "HSE06": -3.75, "DD-PBE0": -3.8}}, "mean_charge_levels_over_the_valence_edge_eV": {"r²SCAN": {"+2/0": 2.02}, "r²SCAN+rVV10": {"+2/0": 2.02}, "PBEsol": {"+2/0": 1.75}, "HSE06": {"+2/0": 2.7}, "DD-PBE0": {"+2/0": 3.89}}, "methods_agree_on": {"the_stablest_charge": false, "the_sign_from_its_crystal": true, "the_sign_from_the_free_atom": true}, "by_charge": {"0": {"mean_from_its_crystal_eV": {"r²SCAN": -2.23, "r²SCAN+rVV10": -2.42, "PBEsol": -2.16}, "mean_from_the_free_atom_eV": {"r²SCAN": -4.34, "r²SCAN+rVV10": -4.65, "PBEsol": -4.27, "HSE06": -3.75, "DD-PBE0": -3.72}, "r²SCAN_lowest_sites": {"cell 1": {"from_its_crystal_eV": -2.04, "the_same_in_VASP_6.6.1_eV": -2.09, "film's_bonds_changed": {"broken": {"Si–N": 1}, "made": {"Si–Si": 1}}, "neighbours_Å": "N 2.24, O 2.39, O 2.43, N 2.88", "guest's_Bader_charge_e": 1.65, "cell's_moment_μB": 0, "atoms_within_3.6_Å_of_the_guest_xyz": "N -0.44 -2.13 0.56; O 0.02 -0.42 2.35; O -2.14 0.91 -0.72; N -0.56 0.67 -2.74; Si -0.62 -1.97 2.24; O 2.72 1.43 0.52; O -2.87 -0.21 1.45; O 1.23 1.81 2.48; Si -2.26 0.91 -2.37; Si 1.16 0.36 3.20; Si -3.42 0.72 0.30; Si -1.52 -3.22 -0.10"}, "cell 2": {"from_its_crystal_eV": -2.43, "film's_bonds_changed": {"broken": {"Si–N": 1}}, "neighbours_Å": "O 2.31, N 2.32, O 2.41, O 2.45, O 2.76", "guest's_Bader_charge_e": 1.65, "cell's_moment_μB": 0, "highest_filled_level": {"over_the_film's_valence_edge_eV": 1.6, "share_on_the_guest": 0.01}, "atoms_within_3.6_Å_of_the_guest_xyz": "O 1.13 2.01 -0.16; N -2.24 0.34 -0.52; O 0.65 1.00 2.09; O 1.72 -1.10 1.36; O 1.38 -2.28 -0.73; Si 1.80 -0.01 2.59; O -0.97 1.76 -2.47; Si 0.99 2.63 1.49; Si -2.41 1.56 -1.65; O -0.64 2.97 1.31; Si 2.56 -2.15 0.42; N 1.63 1.41 -2.67; O -1.54 -2.95 0.87; Si -3.38 -0.89 -0.41; Si 1.79 2.67 -1.48; N -0.35 -2.14 -2.84"}}}, "+1": {"mean_from_its_crystal_eV": {"r²SCAN": -1.77, "r²SCAN+rVV10": -1.99, "PBEsol": -1.47}, "mean_from_the_free_atom_eV": {"r²SCAN": -3.88, "r²SCAN+rVV10": -4.23, "PBEsol": -3.58, "HSE06": -3.38, "DD-PBE0": -3.55}, "r²SCAN_lowest_sites": {"cell 1": {"from_its_crystal_eV": -1.42, "the_same_in_VASP_6.6.1_eV": -1.44, "charge_correction_in_that_eV": 0.41, "film's_bonds_changed": {"broken": {"Si–N": 1, "Si–O": 2}, "made": {"Si–N": 1, "Si–O": 1}}, "neighbours_Å": "O 2.11, O 2.49, O 2.56, N 2.60, O 2.68", "guest's_Bader_charge_e": 1.66, "cell's_moment_μB": 1.0, "lowest_empty_level": {"over_the_film's_valence_edge_eV": 2.83, "share_on_the_guest": 0.01}, "atoms_within_3.6_Å_of_the_guest_xyz": "O -2.07 0.14 0.41; O -0.84 -0.17 -2.34; O 1.98 -0.28 -1.60; N 0.21 -2.25 -1.27; O 2.49 0.75 0.63; O -0.34 -2.73 1.26; O -1.23 1.33 2.52; Si -2.47 0.41 1.90; Si -1.06 -1.81 -2.34; Si 3.12 0.56 -0.85; Si 1.79 -1.86 -2.07; O 0.75 -1.23 3.09; Si -0.12 -3.53 -0.16"}, "cell 2": {"from_its_crystal_eV": -2.13, "charge_correction_in_that_eV": 0.4, "film's_bonds_changed": {"broken": {"Si–N": 1}}, "neighbours_Å": "N 2.30, O 2.50, O 2.52, O 2.58, O 2.60", "guest's_Bader_charge_e": 1.66, "cell's_moment_μB": 1.0, "guest's_Hirshfeld_moment_μB": 0.01, "highest_filled_level": {"over_the_film's_valence_edge_eV": -0.35, "share_on_the_guest": 0.0}, "lowest_empty_level": {"over_the_film's_valence_edge_eV": 2.41, "share_on_the_guest": 0.02}, "atoms_within_3.6_Å_of_the_guest_xyz": "N -2.20 0.57 -0.37; O 1.72 -0.98 1.54; O 1.01 2.30 0.01; O 1.43 -2.07 -0.57; O 0.70 1.14 2.23; O -1.42 -2.62 1.04; O -0.96 2.00 -2.32; N -0.32 -1.82 -2.63; Si 1.11 2.63 1.63; Si 1.84 0.10 2.76; Si 2.60 -2.00 0.59; Si -2.40 1.80 -1.49; N 1.63 1.65 -2.48; Si 1.30 -2.30 -2.19; Si -3.37 -0.65 -0.25"}}}, "+2": {"mean_from_its_crystal_eV": {"r²SCAN": -1.59, "r²SCAN+rVV10": -1.85, "PBEsol": -1.58}, "mean_from_the_free_atom_eV": {"r²SCAN": -3.69, "r²SCAN+rVV10": -4.08, "PBEsol": -3.69, "HSE06": -3.51, "DD-PBE0": -3.8}, "r²SCAN_lowest_sites": {"cell 1": {"from_its_crystal_eV": -1.89, "the_same_in_VASP_6.6.1_eV": -1.88, "charge_correction_in_that_eV": 1.38, "film's_bonds_changed": {"broken": {"Si–N": 1}, "made": {"Si–O": 1}}, "neighbours_Å": "N 2.27, O 2.45, O 2.54, N 2.72, O 3.00", "guest's_Bader_charge_e": 1.68, "cell's_moment_μB": 0, "atoms_within_3.6_Å_of_the_guest_xyz": "N -0.69 -2.03 0.74; O 0.06 -0.31 2.43; O -2.35 0.88 -0.40; N -0.84 0.69 -2.49; O 2.48 1.45 0.86; Si -0.58 -1.85 2.42; Si -2.52 0.92 -2.06; N 0.27 -2.14 -2.64; Si -0.43 -0.79 -3.43"}, "cell 2": {"from_its_crystal_eV": -1.28, "charge_correction_in_that_eV": 1.47, "film's_bonds_changed": "none", "neighbours_Å": "O 2.36, O 2.42, O 2.54, N 2.56, O 2.68, N 2.80", "guest's_Bader_charge_e": 1.68, "cell's_moment_μB": 0, "atoms_within_3.6_Å_of_the_guest_xyz": "O -2.31 -0.45 0.14; O -0.55 1.08 -2.10; O -1.14 0.05 2.27; N -1.03 -1.37 -1.91; O 1.66 -1.53 1.44; N 2.75 0.49 -0.22; O -0.85 3.04 -0.37; Si -2.60 -1.42 -1.15; Si -2.64 -0.47 1.76; Si 2.96 -0.55 1.16; O 1.89 -0.19 -2.66; Si -0.97 -0.15 -3.16; Si -1.14 2.59 -1.94; Si -0.17 -2.91 -1.94; N -0.44 -3.50 -0.28; O 2.05 2.64 1.31"}}}}, "doubts": ["Some of these results are doubtful; see the notes after them."], "notes_on_the_results": {"doubts": ["No lower charge than the stablest was tried."]}, "run_times": ["relaxations with a learned potential, and not DFT, 12 runs (111 atoms): 5 to 34 s each on one shared H100.", "relaxations at each charge, in r²SCAN at the searches' cutoff, in our DFT code, 2 runs (111 atoms): 611 to 2,692 s each on 8 vCPUs (AMD EPYC, Intel Xeon).", "relaxations at each charge, in r²SCAN at the searches' cutoff, in our DFT code, 6 runs (111 atoms): 31 to 285 s each on 4 vCPUs (AMD EPYC 9755).", "single points in r²SCAN, then r²SCAN+rVV10, then PBEsol, with the search for lower states, in our DFT code, 8 runs (110 to 111 atoms): 59 to 407 s each on 8 vCPUs (AMD EPYC, AMD EPYC 9755, Intel Xeon).", "single points in HSE06, then DD-PBE0, with the search for lower states, in our DFT code, 2 runs (110 atoms): 13 s each on one H200.", "relaxations of the film with the guest taken out, in r²SCAN at the searches' cutoff, in our DFT code, 2 runs (110 atoms): 223 to 569 s each on 4 vCPUs (AMD EPYC, Intel Xeon).", "single points in r²SCAN, with the search for lower states, in our DFT code (110 atoms): 88 s on 8 vCPUs (Intel Xeon).", "single points in HSE06, then DD-PBE0, with the search for lower states, in our DFT code, 6 runs (111 atoms): 14 to 26 s each on one H100.", "the free atom in r²SCAN, in our DFT code (1 atoms): 54 s on 8 vCPUs (AMD EPYC).", "the free atom in r²SCAN+rVV10, in our DFT code (1 atoms): 56 s on 8 vCPUs (AMD EPYC).", "the free atom in PBEsol, in our DFT code (1 atoms): 7 s on 8 vCPUs (AMD EPYC).", "the free atom in HSE06, in our DFT code (1 atoms): 33 s on 8 vCPUs (AMD EPYC).", "the free atom in DD-PBE0, in our DFT code (1 atoms): 35 s on 8 vCPUs (AMD EPYC).", "the guest's own crystal, relaxed in r²SCAN, in our DFT code (1 atoms): 35 s on 8 vCPUs (AMD EPYC).", "the guest's own crystal, relaxed in r²SCAN+rVV10, in our DFT code (1 atoms): 47 s on 8 vCPUs (AMD EPYC).", "the guest's own crystal, relaxed in PBEsol, in our DFT code (1 atoms): 14 s on 8 vCPUs (AMD EPYC)."]}